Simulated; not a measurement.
{"series": "added X (12.1 per nm², or 3/4 for each (1×1) cell of the unreconstructed face), on bare Rh(111)", "what_changes": "the halogen X", "about": "These values are gathered from the members' own records, and the series may have further members that aren't given here. A pair of members is compared in the methods that have both. The methods disagree on it if two put it in opposite orders, each by more than any stated margin, and it's otherwise too close to tell if one is within that margin. Signs are counted likewise. A percentage is null where the mean size is within the margin. Agreement between methods doesn't show that they're right.", "quantities": [{"quantity": "the mean energy of 1/2 X₂(g) → X(surface), in eV", "methods_and_checks": ["r²SCAN+rVV10, on the lowest structures that a search on learned potentials and DFT's relaxations found. A mean or a change counts from the starting surface. RPBE and rev-vdW-DF2 are single points on the r²SCAN+rVV10 structures and lattice, and of those only rev-vdW-DF2 has dispersion. The cell keeps the untreated lattice, so a modified layer can be strained. Energies have no zero-point, thermal or spin–orbit terms, and none is a barrier. Against measurements, r²SCAN+rVV10 overbound atoms on metals by a mean 12% of their bonds (28% for halogens), where RPBE erred by 5%, and its shifts of levels were off by 38%. Both missed our marks."], "members": [{"member": "F", "note": "Back bonds broken in the cell: 9. Added atoms that lie beneath a neighbour: 0. Atoms other than H, N, O, S and halogens that lie over 1.2 Å from the starting places that they best match: 1 Rh (up to 5.7 Å; 1 lifted by over 1.5 Å, and at most 2.2). New bonds among the surface's own atoms: 1 Rh–Rh. Its own record lists a doubt.", "r²SCAN+rVV10": -2.59, "RPBE": -1.95, "rev-vdW-DF2": -2.31}, {"member": "Cl", "note": "Back bonds broken in the cell: 9. Added atoms that lie beneath a neighbour: 3. Atoms other than H, N, O, S and halogens that lie over 1.2 Å from the starting places that they best match: 1 Rh (up to 5.2 Å; 1 lifted by over 1.5 Å, and at most 3.6). Its own record lists a doubt.", "r²SCAN+rVV10": -1.6, "RPBE": -0.94, "rev-vdW-DF2": -1.39}, {"member": "Br", "note": "Back bonds broken in the cell: 9. Added atoms that lie beneath a neighbour: 3. Atoms other than H, N, O, S and halogens that lie over 1.2 Å from the starting places that they best match: 1 Rh (up to 5.3 Å; 1 lifted by over 1.5 Å, and at most 3.8). Its own record lists a doubt.", "r²SCAN+rVV10": -1.42, "RPBE": -0.7, "rev-vdW-DF2": -1.22}, {"member": "I", "note": "Back bonds broken in the cell: 9. Added atoms that lie beneath a neighbour: 3. Atoms other than H, N, O, S and halogens that lie over 1.2 Å from the starting places that they best match: 1 Rh (up to 3.7 Å; 1 lifted by over 1.5 Å, and at most 3.6). Of the added I, 2 pairs lie only 3.28 Å apart, against 2.67 in I₂(g). That is beyond our limit for a bond, and they may be partly bonded or only crowded. Its own record lists a doubt.", "r²SCAN+rVV10": -1.28, "RPBE": -0.5, "rev-vdW-DF2": -1.12}], "agreement": {"margin": 0.03, "all methods": {"on_each_member's_sign": {"agree": 4, "disagree": 0}, "on_each_pair's_order": {"agree": 6, "disagree": 0}}, "RPBE against r²SCAN+rVV10": {"on_each_member's_sign": {"agree": 4, "disagree": 0}, "on_each_pair's_order": {"agree": 6, "disagree": 0}, "mean_difference": 0.7, "mean_absolute_difference_as_percent_of_the_mean_size": 40.6, "mean_absolute_difference_in_changes_between_members_as_percent_of_their_mean_size": 11.7}, "rev-vdW-DF2 against r²SCAN+rVV10": {"on_each_member's_sign": {"agree": 4, "disagree": 0}, "on_each_pair's_order": {"agree": 6, "disagree": 0}, "mean_difference": 0.212, "mean_absolute_difference_as_percent_of_the_mean_size": 12.3, "mean_absolute_difference_in_changes_between_members_as_percent_of_their_mean_size": 9.0}}}, {"quantity": "the change of the work function, in eV", "methods_and_checks": ["r²SCAN+rVV10, on the lowest structures that a search on learned potentials and DFT's relaxations found. A mean or a change counts from the starting surface. RPBE and rev-vdW-DF2 are single points on the r²SCAN+rVV10 structures and lattice, and of those only rev-vdW-DF2 has dispersion. The cell keeps the untreated lattice, so a modified layer can be strained. Energies have no zero-point, thermal or spin–orbit terms, and none is a barrier. Against measurements, r²SCAN+rVV10 overbound atoms on metals by a mean 12% of their bonds (28% for halogens), where RPBE erred by 5%, and its shifts of levels were off by 38%. Both missed our marks. A rebuilt layer's shift of levels depends on the structure that its search ended in, which all the methods share. In 76 such layers a second search moved it by a mean 22% (0.24 eV) in r²SCAN+rVV10, and by up to 2 eV, with a change of sign. It moved 78 plain overlayers' shifts by a mean 4%, and seven of those by 0.05 to 0.5 eV."], "members": [{"member": "F", "note": "Its own record lists a doubt.", "r²SCAN+rVV10": 1.51, "RPBE": 1.34, "rev-vdW-DF2": 1.28}, {"member": "Cl", "note": "Its own record lists a doubt.", "r²SCAN+rVV10": 1.87, "RPBE": 1.75, "rev-vdW-DF2": 1.51}, {"member": "Br", "note": "Its own record lists a doubt.", "r²SCAN+rVV10": 1.4, "RPBE": 1.28, "rev-vdW-DF2": 1.05}, {"member": "I", "note": "Its own record lists a doubt.", "r²SCAN+rVV10": 0.86, "RPBE": 0.78, "rev-vdW-DF2": 0.55}], "agreement": {"margin": 0.03, "all methods": {"on_each_member's_sign": {"agree": 4, "disagree": 0}, "on_each_pair's_order": {"agree": 6, "disagree": 0}}, "RPBE against r²SCAN+rVV10": {"on_each_member's_sign": {"agree": 4, "disagree": 0}, "on_each_pair's_order": {"agree": 6, "disagree": 0}, "mean_difference": -0.122, "mean_absolute_difference_as_percent_of_the_mean_size": 8.7, "mean_absolute_difference_in_changes_between_members_as_percent_of_their_mean_size": 8.6}, "rev-vdW-DF2 against r²SCAN+rVV10": {"on_each_member's_sign": {"agree": 4, "disagree": 0}, "on_each_pair's_order": {"agree": 6, "disagree": 0}, "mean_difference": -0.312, "mean_absolute_difference_as_percent_of_the_mean_size": 22.2, "mean_absolute_difference_in_changes_between_members_as_percent_of_their_mean_size": 13.7}}}, {"quantity": "the energy to take off RhX₃(g), in eV", "methods_and_checks": ["r²SCAN+rVV10. Each value is one local removal from the lowest structure that a search found, with ligands from within 5 Å. What stays behind was only relaxed, so a value is an upper bound, and can jump by several eV between members with the atom that was within reach and how well its hole heals. All the methods share those structures, so their agreement doesn't make such a jump a trend in etching. None has been checked against a measurement. RPBE and rev-vdW-DF2 are single points on the r²SCAN+rVV10 structures and lattice, and of those only rev-vdW-DF2 has dispersion. The cell keeps the untreated lattice, so a modified layer can be strained. Energies have no zero-point, thermal or spin–orbit terms, and none is a barrier."], "members": [{"member": "F", "note": "Bonds cut: 1 Rh–Rh and 4 Rh–F. It had 3 of its 3 ligands already. Its own record lists a doubt.", "r²SCAN+rVV10": 3.39, "RPBE": 1.14, "rev-vdW-DF2": 2.85}, {"member": "Cl", "note": "Bonds cut: 3 Rh–Cl. It had 3 of its 3 ligands already. Its own record lists a doubt.", "r²SCAN+rVV10": 2.84, "RPBE": 1.21, "rev-vdW-DF2": 2.68}, {"member": "Br", "note": "Bonds cut: 3 Rh–Br. It had 3 of its 3 ligands already. Its own record lists a doubt.", "r²SCAN+rVV10": 2.67, "RPBE": 1.05, "rev-vdW-DF2": 2.58}, {"member": "I", "note": "Bonds cut: 3 Rh–I. It had 3 of its 3 ligands already. Its own record lists a doubt.", "r²SCAN+rVV10": 2.93, "RPBE": 0.94, "rev-vdW-DF2": 2.73}], "agreement": {"margin": 0.03, "all methods": {"on_each_member's_sign": {"agree": 4, "disagree": 0}, "on_each_pair's_order": {"agree": 3, "disagree": 3}}, "RPBE against r²SCAN+rVV10": {"on_each_member's_sign": {"agree": 4, "disagree": 0}, "on_each_pair's_order": {"agree": 3, "disagree": 3}, "mean_difference": -1.87, "mean_absolute_difference_as_percent_of_the_mean_size": 63.3, "mean_absolute_difference_in_changes_between_members_as_percent_of_their_mean_size": 100.0}, "rev-vdW-DF2 against r²SCAN+rVV10": {"on_each_member's_sign": {"agree": 4, "disagree": 0}, "on_each_pair's_order": {"agree": 6, "disagree": 0}, "mean_difference": -0.247, "mean_absolute_difference_as_percent_of_the_mean_size": 8.4, "mean_absolute_difference_in_changes_between_members_as_percent_of_their_mean_size": 61.8}}}, {"quantity": "the energy to take off RhX₂(g), in eV", "methods_and_checks": ["r²SCAN+rVV10. Each value is one local removal from the lowest structure that a search found, with ligands from within 5 Å. What stays behind was only relaxed, so a value is an upper bound, and can jump by several eV between members with the atom that was within reach and how well its hole heals. All the methods share those structures, so their agreement doesn't make such a jump a trend in etching. None has been checked against a measurement. RPBE and rev-vdW-DF2 are single points on the r²SCAN+rVV10 structures and lattice, and of those only rev-vdW-DF2 has dispersion. The cell keeps the untreated lattice, so a modified layer can be strained. Energies have no zero-point, thermal or spin–orbit terms, and none is a barrier."], "members": [{"member": "Cl", "note": "Bonds cut: 3 Rh–Cl. It had 2 of its 2 ligands already. Its own record lists a doubt.", "r²SCAN+rVV10": 2.72, "RPBE": 1.67, "rev-vdW-DF2": 2.72}, {"member": "Br", "note": "Bonds cut: 3 Rh–Br. It had 2 of its 2 ligands already. Its own record lists a doubt.", "r²SCAN+rVV10": 3.0, "RPBE": 1.86, "rev-vdW-DF2": 3.02}], "agreement": {"margin": 0.03, "all methods": {"on_each_member's_sign": {"agree": 2, "disagree": 0}, "on_each_pair's_order": {"agree": 1, "disagree": 0}}, "RPBE against r²SCAN+rVV10": {"on_each_member's_sign": {"agree": 2, "disagree": 0}, "on_each_pair's_order": {"agree": 1, "disagree": 0}, "mean_difference": -1.1, "mean_absolute_difference_as_percent_of_the_mean_size": 38.3, "mean_absolute_difference_in_changes_between_members_as_percent_of_their_mean_size": 32.1}, "rev-vdW-DF2 against r²SCAN+rVV10": {"on_each_member's_sign": {"agree": 2, "disagree": 0}, "on_each_pair's_order": {"agree": 1, "disagree": 0}, "mean_difference": 0.01, "mean_absolute_difference_as_percent_of_the_mean_size": 0.3, "mean_absolute_difference_in_changes_between_members_as_percent_of_their_mean_size": 7.1}}}]}